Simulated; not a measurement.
{"formula": "Nb2Co3Si", "space_group": "P6_3/mmc", "property": "altermagnetism and spin splitting", "method": {"name": "r²SCAN", "program": "dft", "known_error": "Its classing of a given order agreed with a second analysis for all 137 antiferromagnets in our tests, so it is as sure as the calculated order and structure."}, "notes": ["In the calculated order, spins are opposed in all of the Co–Co pairs at 4.66 Å and in none at 4.70 Å. The real crystal's pattern can be another.", "The remaining notes are on the crystal's structure and ground state.", "r²SCAN puts the magnetic metals Cr, Fe and Co too low in energy beside many of their compounds, so one that has been made can seem unstable, most of all where that element is among its competing phases."], "caution": "The crystal's structure or ground state is in some doubt; see the notes after the results.", "values": {"is_altermagnet": false, "largest_spin_moment_within_a_sphere_μB": 0.64}, "structure": {"cell": {"a": 4.823, "c": 7.507}, "sites": [["Nb", "4f", "1/3", "2/3", 0.0602], ["Co", "6h", 0.8305, 0.661, 0.25], ["Si", "2a", 0, 0, 0]], "relaxed_in": "r²SCAN", "starting_structure": "a calculated one from the Materials Project"}, "ground_state": {"method": "r²SCAN", "program": "dft", "energy_above_hull_meV_per_atom": 32, "magnetic_order": "antiferromagnetic", "kind_of_order_is_decided_in_this_method": false}, "notes_on_the_results": {"notes": ["It isn't an altermagnet, since a translation takes one spin's atoms to the other's, which makes the two spins' bands the same at every k-point. None of the orders that were searched is one.", "The remaining notes are on the crystal's structure and ground state.", "The magnetic order is undecided, since the lowest states are too close to rank with confidence. DFT often gives a metal weak moments that the real one lacks, so this one's may not be real."]}}